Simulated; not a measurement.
{"formula": "KZnAs", "space_group": "P6_3/mmc", "property": "surface energy and band edges", "of": {"face": "(1 1 -2 0)", "termination": "half a plane of KZnAs, with KZnAs at 2.10 Å beneath it as cut"}, "method": {"name": "r²SCAN+rVV10 on a slab, with HSE06 for the band edges that are marked so", "program": "dft", "known_error": "In our tests on ten faces, ionisation energies were on average 0.4 eV off in HSE06 and 0.8 in r²SCAN, and up to 1.1 and 1.7 too low (MgO), and seven faces' affinities 0.3 and 0.4 eV off on average, and up to 0.9 and 1.2; the surface energy is untested."}, "notes": ["The cut leaves half of one plane on each side, and a face that ends in a whole plane can have very different values.", "The cut breaks 13.6 K–As (3.50 Å) and 5.4 Zn–As (2.42 Å) bonds per nm², besides 13.6 K–Zn (3.50 Å) and 5.4 K–K (4.20 Å) contacts, for the two new faces together.", "The slab is bare and stoichiometric. A learned potential (PET-OMat) chose its cut and starting positions, from which r²SCAN+rVV10 relaxed it, with its middle held. A reconstruction may have been missed."], "caution": "The crystal's structure or ground state is in some doubt; see the notes after the results.", "values": {"surface_energy_J_per_m2": 0.72, "ionisation_energy_eV": 3.73, "electron_affinity_eV": 2.85, "ionisation_energy_hse06_eV": 3.94, "electron_affinity_hse06_eV": 2.7, "gap_at_face_eV": 0.88, "tensile_surface_stress_averaged_over_directions_N_per_m": -0.3, "outer_atoms_move_out_from_slab_middle_A": {"K": 0.19, "Zn": -0.62, "As": 0.2}}, "structure": {"cell": {"a": 4.196, "c": 10.109}, "sites": [["K", "2a", 0, 0, 0], ["Zn", "2c", "1/3", "2/3", 0.25], ["As", "2d", "1/3", "2/3", 0.75]], "relaxed_in": "r²SCAN+rVV10", "starting_structure": "a measured one from the Crystallography Open Database", "slab": {"atoms": 48, "thickness_A": 16.8, "surface_cell": {"a": 7.27, "b": 10.11, "gamma": 90.0}}}, "ground_state": {"method": "r²SCAN+rVV10", "program": "dft", "energy_above_hull_meV_per_atom": 0, "magnetic_order": "none"}, "notes_on_the_results": {"notes": ["Another cut of this face gives 0.66 J/m².", "The remaining notes are on the crystal's structure and ground state.", "At its size, the gap in r²SCAN+rVV10 is typically 20 to 40% too narrow, by our tests, and can be under half the real one."]}, "run_times": {"this_property": ["The learned potential PET-OMat, first guess at the structure, which DFT may not use (6 atoms): 6 s on 4 vCPUs (AMD EPYC).", "The learned potential PET-OMat, screening and relaxations of candidate slabs, 3 runs (at most 128 atoms): from 48 s (1 face) to 6.4 min (13 faces) on 16 vCPUs (AMD EPYC), summing to 8.1 min.", "r²SCAN+rVV10 relaxation in a fixed cell, 7 runs (cell with vacuum): from 25 s (30 atoms, 12 k-points, 5 steps) to 3.4 min (66 atoms, 8 k-points, 5 steps) on 16 vCPUs, summing to 10 min.", "r²SCAN+rVV10 relaxation in a fixed cell (24 atoms, 24 k-points, cell with vacuum, 4 steps): 1.9 min on 4 vCPUs (Intel Xeon 6975P-C).", "r²SCAN+rVV10 single point, 4 runs: from 23 s (6 atoms, 252 k-points) to 2.8 min (42 atoms, 12 k-points, cell with vacuum) on 4 vCPUs, summing to 4.9 min.", "r²SCAN+rVV10 single point, 9 runs (cell with vacuum): from 9 s (24 atoms, 12 k-points) to 49 s (66 atoms, 12 k-points) on 16 vCPUs, summing to 4.0 min.", "r²SCAN+rVV10 single point with band energies, 4 runs (cell with vacuum): from 38 s (48 atoms, 12 k-points, bands at 14 k-points) to 97 s (66 atoms, 12 k-points, bands at 14 k-points) on 16 vCPUs (AMD EPYC), summing to 4.2 min.", "r²SCAN+rVV10 single point with band energies (6 atoms, 147 k-points, bands at 1 k-point): 7 s on 4 vCPUs (AMD EPYC).", "HSE06 single point, 5 runs: from 11 s (6 atoms, 147 k-points) to 3.0 min (42 atoms, 6 k-points, cell with vacuum) on 16 vCPUs (AMD EPYC), summing to 7.2 min.", "r²SCAN+rVV10 single point, 2 runs: 12 s (12 atoms, 112 k-points) and 17 s (6 atoms, 204 k-points) on 4 vCPUs.", "Together these used 9.5 vCPU-hours.", "These runs were for 4 cuts of its faces together."]}}